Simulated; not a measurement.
{"film": "amorphous In–Ga–Zn oxide (In:Ga:Zn = 2:3:1)", "defect": "an oxygen vacancy", "method": "Plane-wave PAW DFT in VASP 6.6.1, with the potentials In_d, Ga_d_GW, Zn, O and H, at 450 eV, in a periodic amorphous cell of about 72 metal atoms, made self-consistent at the one k-point (¼, ¼, ¼). Each run begins with a rough one in PBEsol, which in a charged cell gives a BRMIX warning, as it starts from neutral atoms. Every run is a single point at a structure that r²SCAN relaxed in our DFT code, in a cell that a learned potential had quenched. A defect's structure is a minimum from a search about one site. It needn't be the lowest there, nor its charge the stable one. The cell has one defect for about 100 O, and a uniform background cancels any charge. Its O are matched to the perfect film's by the least movement, which also names any vacant site, and a distance from the defect is from the nearest of that site and its H. The O K edge is the absorption of X-rays by one O's 1s electron, in the dipole approximation, as the mean of three polarisations. The cell is made self-consistent, without spin, with a whole 1s electron or half of one taken from that O and from the cell, in the meta-GGA r²SCAN or LAK. With that density held, the empty levels are found at four special k-points. A line's energy is its level, plus the cost in total energy of the whole hole in the same functional, plus one constant for each method, which puts crystalline ZnO's highest peak at 537.6 eV, the median of seven published spectra, which span 1.1 eV. Lines are Gaussians, 1 eV wide at half height, and there are no vibrations or excitations of a second electron. Everything is for 528 to 548 eV. The edge is where the cross-section first reaches 0.25 Mb, the mean energy is weighted by it, and a peak is a maximum that stands out by 3% of the highest. An initial-state shift is the depth of r²SCAN's 1s level with no hole, less the mean in the perfect cell. For that, the levels of the half of the atoms that lie furthest from the defect are aligned with the perfect cell's. The O is the hydroxyl's, or at a vacancy the one within 4 Å whose level the vacancy changes most, up or down. It's compared with the O at the same site of the perfect film. A film's spectrum would be the mean over all its O. The initial-state shifts aren't corrected for the charged defect's periodic images or background. In, Ga and Zn count as bonded to O within 2.65, 2.35 and 2.5 Å, and to H within 2.45, 2.2 and 2.25, and H to O within 1.3.", "film's_making": "The film is modelled by 8 cubic, periodic and stoichiometric cells of 174 atoms, with no surface and no hydrogen of their own. A learned potential cooled each from a melt, at 10 K/ps from 1,900 to 700 K, at no pressure. r²SCAN relaxed the cells to zero pressure, though a cube keeps a shear stress of about 1 GPa, and aged them: it put a vacancy (neutral, and +2) or a proton at each O, or a hydride beside each metal atom, relaxed, undid that and relaxed again, and kept any form that was over 0.04 eV lower with no O–O or metal–metal bond. A wider search can still find lower ones. A sputtered or ALD film isn't made so, and its structure may differ.", "known_errors": "At three sites in r²SCAN with a whole hole, a 3×3×3 mesh in place of the four k-points changed the cross-section by 1% on average, and moved the edge and peaks by at most 0.1 eV, though a faint peak can come or go. No larger cell was tried, and no second code has repeated a spectrum.", "lab_check": "Six measured peaks of crystalline β-Ga₂O₃, In₂O₃ and Mg(OH)₂ were compared with our nearest ones. On the scale that we had fixed beforehand, from the highest peaks of ZnO and MgO, r²SCAN's with a whole hole were 1.0 eV off on average, or 30% of the peaks' spacing, which misses our bar of 15%. That matched different peaks of MgO, so after seeing the spectra we set the scale here on ZnO alone. On it the miss is 0.5 eV (15%) with a whole hole in either functional, which is no fresh test. Half a hole does as well on the oxides, but gives no separate first peak in the hydroxide. The heights weren't checked, and we found no measured spectrum of a film like these or of a defect.", "series": "O K edges: oxygen vacancies in amorphous In–Ga–Zn oxide (In:Ga:Zn = 2:3:1)", "cell": {"name": "cell 8, site 117", "atoms_with_no_defect": "In24 Ga36 Zn12 O102", "side_Å": 12.92, "film's_density_g/cm³": 5.81}, "charge": "+2", "metals_about_the_vacant_site_in_the_perfect_film": "InGa2Zn", "atoms_within_4_Å_of_the_defect_or_described_below,_by_their_numbers_in_this_cell,_xyz_in_Å": "the vacant site: 0.00 0.00 0.00; O 116: 0.25 1.04 1.21; O 117: -0.55 0.80 -1.50; In 6: -0.56 -0.80 1.76; Ga 57: 1.02 1.70 -0.51; Zn 69: -1.54 1.61 0.03; Ga 30: -0.88 -0.97 -2.01; O 72: -2.43 -0.01 0.93; O 115: 2.50 0.53 -0.90; O 137: 0.84 -1.52 -2.25; O 119: -1.80 -2.22 -1.01; O 113: -0.15 -2.91 1.19; O 162: 1.43 -1.29 2.70; O 161: -0.21 3.32 -0.22; Ga 40: 2.49 -0.72 -2.23; O 141: 2.38 2.57 0.55; In 14: 1.41 2.16 2.66; O 92: 1.14 2.64 -2.44; Zn 62: -0.45 1.78 -3.33; In 20: -3.55 -1.49 -0.06", "about_this_form": ["The film doesn't go back once this defect is undone, so its changes include a lasting rearrangement."], "O": "atom 92", "is": "the most changed O within 4 Å", "neighbours_(and_how_many_O_each_metal_has)": "Ga at 1.85 Å (4 O), Zn at 2.02 Å (4 O), Ga at 2.15 Å (6 O), In at 2.17 Å (5 O)", "from_the_defect_Å": 3.77, "in_the_perfect_film": "Ga at 1.82 Å (4 O), Zn at 1.94 Å (4 O), In at 2.08 Å (5 O)", "moved_from_there_Å": 0.72, "initial-state_shift_in_r²SCAN_eV": 0.39, "of_which_the_change_from_the_perfect_film_eV": 0.73, "absorption_in_the_perfect_film": {"cross-section_in_Mb_at_every_0.5_eV_from_528_eV": {"r²SCAN, whole hole": "0.00 0.00 0.00 0.00 0.00 0.02 0.05 0.13 0.33 0.53 0.68 0.86 0.85 0.74 0.78 0.87 0.85 0.78 0.68 0.60 0.60 0.63 0.62 0.58 0.55 0.55 0.53 0.48 0.46 0.47 0.50 0.47 0.42 0.40 0.44 0.43 0.40 0.38 0.36 0.35 0.34", "r²SCAN, half a hole": "0.00 0.00 0.00 0.00 0.01 0.04 0.08 0.19 0.33 0.45 0.62 0.76 0.78 0.76 0.81 0.93 0.99 0.96 0.86 0.73 0.69 0.72 0.74 0.72 0.75 0.72 0.62 0.56 0.57 0.62 0.60 0.53 0.49 0.53 0.53 0.49 0.47 0.45 0.42 0.40 0.40", "LAK, whole hole": "0.00 0.00 0.00 0.00 0.00 0.02 0.06 0.14 0.34 0.55 0.70 0.87 0.86 0.78 0.83 0.87 0.79 0.72 0.63 0.56 0.56 0.60 0.59 0.54 0.50 0.51 0.51 0.48 0.45 0.46 0.48 0.46 0.41 0.39 0.43 0.42 0.39 0.37 0.35 0.34 0.34"}, "peaks_in_eV_(and_Mb)": {"r²SCAN, whole hole": "533.7 (0.89), 535.6 (0.88), 538.6 (0.63), 543.0 (0.50), 545.2 (0.44)", "r²SCAN, half a hole": "536.0 (0.99), 540.1 (0.76), 542.6 (0.62), 544.7 (0.54)", "LAK, whole hole": "533.7 (0.90), 535.4 (0.87), 538.7 (0.60), 545.2 (0.43)"}, "edge_eV": {"r²SCAN, whole hole": 531.83, "r²SCAN, half a hole": 531.73, "LAK, whole hole": 531.8}, "mean_energy_eV": {"r²SCAN, whole hole": 538.81, "r²SCAN, half a hole": 539.09, "LAK, whole hole": 538.73}}, "absorption_with_the_defect": {"cross-section_in_Mb_at_every_0.5_eV_from_528_eV": {"r²SCAN, whole hole": "0.00 0.00 0.00 0.00 0.00 0.00 0.00 0.02 0.08 0.20 0.39 0.66 1.08 1.43 1.31 1.06 0.91 0.78 0.70 0.69 0.69 0.68 0.69 0.66 0.62 0.55 0.48 0.46 0.44 0.43 0.46 0.43 0.34 0.31 0.31 0.32 0.33 0.33 0.32 0.31 0.30", "r²SCAN, half a hole": "0.00 0.00 0.00 0.00 0.00 0.01 0.02 0.05 0.12 0.21 0.34 0.54 0.87 1.17 1.27 1.25 1.14 1.02 0.95 0.89 0.83 0.85 0.87 0.85 0.79 0.71 0.66 0.58 0.52 0.58 0.62 0.52 0.42 0.39 0.39 0.40 0.40 0.38 0.36 0.34 0.33", "LAK, whole hole": "0.00 0.00 0.00 0.00 0.00 0.00 0.01 0.03 0.10 0.24 0.44 0.71 1.11 1.40 1.24 1.00 0.85 0.74 0.66 0.65 0.66 0.67 0.66 0.60 0.57 0.51 0.47 0.46 0.42 0.42 0.45 0.43 0.35 0.32 0.31 0.31 0.32 0.32 0.31 0.29 0.30"}, "peaks_in_eV_(and_Mb)": {"r²SCAN, whole hole": "534.6 (1.44)", "r²SCAN, half a hole": "535.2 (1.27), 538.9 (0.87), 542.9 (0.62)", "LAK, whole hole": "534.5 (1.40), 543.1 (0.46)"}, "edge_eV": {"r²SCAN, whole hole": 532.64, "r²SCAN, half a hole": 532.67, "LAK, whole hole": 532.53}, "mean_energy_eV": {"r²SCAN, whole hole": 538.59, "r²SCAN, half a hole": 538.93, "LAK, whole hole": 538.53}}, "change_from_the_perfect_film_eV": {"edge": {"r²SCAN, whole hole": 0.81, "r²SCAN, half a hole": 0.94, "LAK, whole hole": 0.73}, "mean energy": {"r²SCAN, whole hole": -0.22, "r²SCAN, half a hole": -0.16, "LAK, whole hole": -0.2}}, "run_times": ["r²SCAN ground state, with core levels and field gradients, in VASP, 2 runs (173 to 174 atoms): 685 to 767 s each on 16 vCPUs (AMD EPYC, Intel Xeon).", "r²SCAN single point with a core hole, and its absorption at that density, in VASP, 2 runs (173 to 174 atoms): 2,215 to 2,317 s each on 16 vCPUs (Intel Xeon).", "r²SCAN single point with half a core hole, and its absorption at that density, in VASP, 2 runs (173 to 174 atoms): 2,397 to 2,530 s each on 16 vCPUs (AMD EPYC, Intel Xeon).", "LAK single point with a core hole, and its absorption at that density, in VASP, 2 runs (173 to 174 atoms): 2,018 to 3,163 s each on 16 vCPUs (Intel Xeon).", "LAK ground state, with core levels and field gradients, in VASP, 2 runs (173 to 174 atoms): 746 to 776 s each on 16 vCPUs (AMD EPYC)."]}